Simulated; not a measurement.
{"formula": "Ce8Re13B12", "space_group": "R-3m", "property": "electric field gradients and quadrupole couplings", "method": {"name": "r²SCAN", "program": "dft", "known_error": "In our tests on 74 crystals, 83 quadrupole couplings of various elements lay typically 10% from the measured ones, and within 25% four times in five, though small ones can be far off."}, "notes": ["The gradients are for atoms at rest. Vzz is the tensor's principal value of largest size. A coupling is the size of eQVzz/h, for the isotope's tabulated quadrupole moment Q (Stone, IAEA, INDC(NDS)-0833, 2021). A site's number counts its element's sites in the structure's order. The gradients are calculated with harder PAW data than usual, which can change the gradients at elements other than Re by about a tenth.", "Spin–orbit coupling is left out, which can move the gradients at and beside Ce and Re. In our tests it moved some heavy elements' by next to nothing, and Bi's in Bi₂Se₃ by over half.", "The remaining notes are on the crystal's structure and ground state.", "r²SCAN leaves the 4f electron of trivalent Ce at the Fermi level, which can make an insulator a metal. A partly filled 4f shell has several states in r²SCAN, and a calculation can end in one that is up to 0.1 eV per atom above the lowest."], "caution": "Some of these results are doubtful; see the notes after them.", "structure": {"cell": {"a": 10.64, "c": 14.463}, "sites": [["Ce", "6c", 0, 0, 0.3526], ["Ce", "18h", 0.1675, 0.8325, 0.015], ["Re", "3a", 0, 0, 0], ["Re", "18h", 0.0843, 0.9157, 0.8404], ["Re", "18h", 0.1573, 0.8427, 0.2478], ["B", "18g", 0.172, 0, 0.5], ["B", "18g", 0.3474, 0, 0.5]], "relaxed_in": "r²SCAN", "starting_structure": "a calculated one from the Materials Project"}, "values": {"sites": {"Ce1": {"Vzz_1e21_V_per_m2": null}, "Ce2": {"Vzz_1e21_V_per_m2": null}, "Re1": {"Vzz_1e21_V_per_m2": -29.7, "asymmetry": 0.0, "Vzz_axis": "along c", "isotope": "187Re", "quadrupole_coupling_size_MHz": 1392, "highest_NQR_line_MHz": 417}, "Re2": {"Vzz_1e21_V_per_m2": 35.1, "asymmetry": 0.13, "Vzz_axis": "along c", "isotope": "187Re", "quadrupole_coupling_size_MHz": 1645, "highest_NQR_line_MHz": 492}, "Re3": {"Vzz_1e21_V_per_m2": -7.47, "asymmetry": 0.56, "Vzz_axis": "at right angles to c", "isotope": "187Re", "quadrupole_coupling_size_MHz": 350, "highest_NQR_line_MHz": 99.7}, "B1": {"Vzz_1e21_V_per_m2": -0.47, "asymmetry": 0.46, "isotope": "11B", "quadrupole_coupling_size_MHz": 0.457, "highest_NQR_line_MHz": 0.237}, "B2": {"Vzz_1e21_V_per_m2": -0.95, "asymmetry": 1.0, "isotope": "11B", "quadrupole_coupling_size_MHz": 0.93, "highest_NQR_line_MHz": 0.537}}}, "ground_state": {"method": "r²SCAN", "program": "dft", "energy_above_hull_meV_per_atom": 0, "magnetic_order": "none"}, "notes_on_the_results": {"notes": ["In 10²¹ V/m², Vzz comes out as −27.3 (asymmetry 0.00) at Ce1 and −27.5 (asymmetry 0.25) at Ce2. That isn't given as a value, since the f shell may be partly filled, and this calculation can't be relied on for which of its orbitals are filled.", "By Löwdin's projections, Re1's d orbitals hold 5.85 electrons, and dxy + dx²−y² − (dxz + dyz)/2 − dz² is +0.14, with z along the axis of Vzz; Re2's d orbitals hold 5.87 electrons, and dxy + dx²−y² − (dxz + dyz)/2 − dz² is −0.14, with z along the axis of Vzz; Re3's d orbitals hold 5.81 electrons, and dxy + dx²−y² − (dxz + dyz)/2 − dz² is −0.07, with z along the axis of Vzz. These counts move charge from anions to cations, so they compare only between sites with like neighbours, and to about 0.03 electron. A positive imbalance makes Vzz more positive, but uneven p orbitals, which aren't counted, often outweigh it.", "At B1 and B2, a coarser mesh of k-points may change the gradient by up to a quarter, or by 0.04 × 10²¹ V/m² where it is small.", "Where the asymmetry is near 1, Vzz's sign and axis say little."]}, "run_times": {"this_property": ["r²SCAN single point with electric field gradients, 2 runs (33 atoms, 800 eV cutoff): 2.4 min (112 k-points) and 4.3 min (256 k-points) on 16 vCPUs (AMD EPYC).", "r²SCAN single point (33 atoms, 200 k-points): 89 s on 16 vCPUs (AMD EPYC).", "Together these used 2.2 vCPU-hours."]}}